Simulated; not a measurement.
{"material": "amorphous SiO₂/largely crystalline HfO₂ with an oxide layer of 75% Be and 25% In", "family": "dipole layers between amorphous silica and largely crystalline hafnia", "design": {"dopant": "In", "codopant": "Be", "share": 75}, "added_cations_1e14_per_cm2": {"Be": 5.44, "In": 1.81}, "method": "Learned potentials made this structure. NEP89 quenched the two films, and PET-MAD relaxed them, and then, with every mass set to 25 u, melted the middle of the stack at 5000 K, held it at 3200 K for 4.5 ps, cooled it to 1400 K in 9 ps and then to 100 K, and relaxed it. r²SCAN at 500 eV (PAW, Γ point, dipole correction) then relaxed it for up to 12 steps, towards 0.12 eV/Å. Atoms tagged 0 stayed where the potentials put them, and those tagged 2 moved as one body. The undoped stacks' and crystalline oxides' values were calculated beforehand in the DFT code, with the same PAW files. A threshold shift is the vacuum step of a blank, which is the same stack with a layer of HfO₂, less this stack's.", "check_against_measurements": "This method missed its check: for six elements, differences between mean shifts were 0.32 V off, where 0.25 was allowed and predicting no change gives 0.44. That supports a large change's direction, and not its size. The other quantities are unchecked. No measured shift was compared for Be. No measured shift was compared for In.", "limits": "There is no silicon channel, gate metal or fixed charge, and the layer was put at the interface by hand. The potentials have no explicit long-range electrostatics. PET-MAD's energies favour large dipoles more than r²SCAN's do, so it probably exaggerates differences between layers. The slab's free faces can set its gap. The melt's height is fixed by an assumed volume for each oxide, which the added thickness mostly repeats.", "note": "This is one small glass. Its step scatters from glass to glass by 0.6 to 1.2 V, depending on the layer, so only the mean of many is a prediction. A state's shares are as the DFT code divides it among the atoms, and another division would give other shares.", "zero_of_the_shifts": "The blank only adds HfO₂ to HfO₂, which should shift nothing, yet its vacuum step lies 0.26 ± 0.05 V from that of the stack with no layer, for an unknown cause. So the zero of these shifts is unsure by about that much, and those from the blank were mostly more negative than the measured ones.", "threshold_shift_of_all_cells_V": {"mean": 0.143, "standard_error": 0.076, "cells": 128, "mean_from_the_stack_with_no_layer": 0.407}, "r2SCAN": {"vacuum_step_hafnia_less_silica_eV": -1.07, "slab_gap_eV": 3.193, "highest_filled_state_shares": {"O": 0.94, "Si": 0.0, "Hf": 0.05, "Be": 0.01, "In": 0.0}, "lowest_empty_state_shares": {"O": 0.5, "Si": 0.02, "Hf": 0.03, "Be": 0.02, "In": 0.43}, "threshold_shift_V": -0.754, "largest_force_left_eV_per_angstrom": 0.088, "dopants": {"Be": {"effective_coordination_number": 3.1, "oxygen_bond_angstrom": 1.551, "share_of_its_oxygens_on_Si": 0.28, "share_of_its_oxygens_on_Hf": 0.78}, "In": {"effective_coordination_number": 3.4, "oxygen_bond_angstrom": 2.037, "share_of_its_oxygens_on_Si": 0.25, "share_of_its_oxygens_on_Hf": 0.75}}, "Si_O_Si_bridges": 45, "oxygens_on_one_Si": 6, "O_O_bonds": 0}, "structure_from_the_learned_potentials": {"cell_angstrom": [10.5, 10.5, 28.0], "elements": "O Si O O O O O O Si Si O O O Si O O O Si O O Si O O O Si Si O Si Si Si Si O O O O O O Si Si O Si O Si O O O O O Si Si O O O Si O O O Si O O Si O Si O O Si Si O O O O O Hf O O O Hf O O O O O O O O O Hf O Hf O O O O O O O Hf O O O O O Hf O Hf O O O Hf O Hf Hf Hf O O O Hf O Hf Hf O O O Hf Hf O Hf O Hf O O Hf O O O Hf O Hf Hf Hf O Hf O O Be O Be O In Be O O Be Be O O In Be O O O", "tags": "11000011000111110101000110110001100010001001010111000100100101010110100021211122221122221212212211122111121222221212111121122122212211111212211111111111111111111", "positions_angstrom": [[9.331, 3.868, 12.312], [0.683, 1.232, 9.386], [7.84, 9.416, 5.743], [8.157, 5.403, 7.533], [1.144, 0.239, 5.99], [3.814, 4.537, 5.73], [6.209, 8.951, 10.546], [6.689, 0.927, 9.793], [5.002, 1.686, 6.266], [2.759, 5.348, 6.693], [5.724, 2.92, 5.52], [3.206, 2.336, 11.058], [4.244, 0.05, 9.863], [4.82, 0.627, 13.13], [7.316, 5.361, 11.713], [5.506, 7.162, 12.333], [7.448, 3.324, 9.041], [8.906, 5.219, 11.441], [1.737, 1.59, 8.112], [3.398, 0.19, 12.429], [8.158, 5.497, 5.905], [0.932, 2.723, 5.792], [3.029, 6.828, 6.112], [9.25, 5.005, 9.889], [10.486, 7.934, 11.733], [9.995, 9.21, 8.796], [9.978, 8.596, 10.324], [10.205, 2.366, 12.089], [6.322, 9.556, 6.309], [4.019, 7.942, 6.727], [8.679, 4.283, 8.583], [5.316, 5.857, 10.063], [9.8, 6.459, 11.915], [1.177, 5.092, 6.592], [6.14, 9.698, 7.927], [0.122, 8.522, 5.747], [10.196, 8.686, 13.242], [4.744, 5.787, 8.589], [5.435, 4.437, 5.974], [9.903, 0.354, 8.845], [5.74, 5.737, 11.609], [5.652, 0.36, 5.649], [0.051, 3.935, 6.37], [4.814, 4.487, 12.221], [9.838, 3.474, 7.765], [5.262, 3.234, 10.012], [8.956, 8.503, 7.783], [1.654, 0.337, 10.362], [3.126, 0.696, 10.884], [6.232, 2.321, 9.122], [4.578, 7.365, 8.164], [5.369, 8.294, 5.895], [9.338, 4.465, 5.416], [6.331, 8.588, 12.142], [8.583, 6.984, 5.505], [2.973, 9.179, 6.637], [10.464, 2.266, 10.454], [1.333, 9.26, 6.594], [5.412, 1.902, 7.811], [1.097, 2.595, 12.821], [9.041, 8.372, 6.161], [5.678, 9.773, 13.072], [1.845, 1.586, 6.492], [7.823, 8.448, 12.618], [5.596, 4.886, 7.536], [4.616, 3.036, 11.448], [5.794, 10.095, 9.487], [3.397, 1.702, 6.083], [1.592, 7.882, 11.993], [3.217, 5.222, 8.276], [0.969, 8.95, 8.15], [6.674, 5.241, 5.276], [6.518, 7.743, 22.298], [9.449, 7.961, 16.849], [10.474, 6.004, 22.672], [9.32, 6.077, 19.129], [1.578, 8.284, 14.006], [3.87, 2.608, 18.959], [2.416, 9.501, 22.719], [5.221, 9.492, 22.668], [2.735, 4.245, 20.895], [0.015, 4.256, 20.708], [4.08, 9.601, 19.111], [1.866, 1.082, 17.933], [2.417, 5.995, 22.713], [7.99, 0.746, 20.907], [6.516, 0.744, 22.295], [7.662, 9.497, 22.725], [10.187, 4.261, 18.551], [0.021, 0.748, 20.711], [6.664, 9.521, 18.685], [10.467, 2.508, 22.662], [2.74, 0.746, 20.904], [2.74, 3.832, 14.708], [5.271, 7.738, 20.71], [7.993, 7.75, 20.914], [1.687, 5.11, 16.21], [5.994, 3.401, 16.601], [9.27, 0.746, 17.137], [5.264, 4.242, 20.702], [2.41, 2.5, 22.714], [4.815, 1.257, 14.622], [7.859, 2.281, 17.182], [10.343, 5.672, 16.97], [5.249, 4.24, 18.45], [0.023, 7.762, 20.719], [4.226, 6.021, 19.12], [7.987, 4.252, 20.902], [3.855, 5.995, 21.185], [7.658, 2.497, 22.713], [9.105, 6.0, 21.198], [1.267, 4.249, 22.291], [5.622, 7.705, 18.51], [5.27, 0.739, 20.707], [6.542, 2.422, 18.777], [5.22, 5.988, 22.664], [8.102, 9.498, 17.029], [1.229, 9.245, 18.351], [2.895, 9.62, 17.306], [0.168, 7.526, 18.414], [5.216, 2.496, 22.661], [9.3, 9.41, 19.011], [4.051, 7.828, 17.273], [1.273, 7.75, 22.302], [1.267, 0.749, 22.296], [1.866, 6.552, 17.922], [3.856, 9.496, 21.19], [7.663, 5.993, 22.723], [9.1, 2.501, 21.188], [6.896, 7.851, 16.824], [10.472, 9.508, 22.682], [3.851, 2.496, 21.184], [9.469, 2.401, 19.027], [7.931, 5.682, 15.023], [8.185, 2.239, 15.1], [0.074, 0.52, 18.631], [1.69, 6.617, 14.886], [6.513, 4.245, 22.29], [5.472, 0.647, 18.647], [9.109, 9.501, 21.202], [2.741, 7.748, 20.907], [8.196, 6.198, 16.867], [6.582, 5.814, 18.238], [6.657, 0.601, 16.713], [8.708, 9.059, 13.678], [2.31, 9.456, 15.392], [5.334, 0.698, 15.941], [4.263, 0.575, 16.997], [4.55, 3.516, 15.297], [1.435, 3.306, 14.07], [3.775, 4.945, 16.93], [9.298, 1.298, 12.87], [2.446, 2.472, 18.258], [3.407, 6.414, 17.819], [8.542, 4.121, 17.304], [0.41, 3.919, 15.049], [8.958, 4.042, 14.535], [8.663, 0.973, 14.28], [5.417, 1.909, 12.305], [1.467, 3.662, 17.881], [8.442, 10.002, 14.871]]}, "structure_after_r2SCAN": {"cell_angstrom": [10.5, 10.5, 28.0], "elements": "O Si O O O O O O Si Si O O O Si O O O Si O O Si O O O Si Si O Si Si Si Si O O O O O O Si Si O Si O Si O O O O O Si Si O O O Si O O O Si O O Si O Si O O Si Si O O O O O Hf O O O Hf O O O O O O O O O Hf O Hf O O O O O O O Hf O O O O O Hf O Hf O O O Hf O Hf Hf Hf O O O Hf O Hf Hf O O O Hf Hf O Hf O Hf O O Hf O O O Hf O Hf Hf Hf O Hf O O Be O Be O In Be O O Be Be O O In Be O O O", "tags": "11000011000111110101000110110001100010001001010111000100100101010110100021211122221122221212212211122111121222221212111121122122212211111212211111111111111111111", "positions_angstrom": [[9.375, 3.839, 12.216], [0.682, 1.236, 9.356], [7.84, 9.416, 5.743], [8.157, 5.403, 7.533], [1.144, 0.239, 5.99], [3.814, 4.537, 5.73], [6.138, 8.935, 10.534], [6.697, 0.911, 9.773], [5.002, 1.686, 6.266], [2.759, 5.348, 6.693], [5.724, 2.92, 5.52], [3.202, 2.316, 11.064], [4.222, 0.072, 9.784], [4.836, 0.566, 13.018], [7.35, 5.323, 11.647], [5.523, 7.101, 12.333], [7.448, 3.324, 9.041], [8.943, 5.202, 11.395], [1.737, 1.59, 8.112], [3.412, 0.09, 12.338], [8.158, 5.497, 5.905], [0.932, 2.723, 5.792], [3.029, 6.828, 6.112], [9.285, 5.037, 9.843], [10.508, 7.892, 11.634], [9.995, 9.21, 8.796], [9.916, 8.565, 10.281], [10.174, 2.313, 11.972], [6.322, 9.556, 6.309], [4.019, 7.942, 6.727], [8.679, 4.283, 8.583], [5.294, 5.82, 10.073], [9.836, 6.428, 11.89], [1.177, 5.092, 6.592], [6.14, 9.698, 7.927], [0.122, 8.522, 5.747], [10.265, 8.686, 13.11], [4.744, 5.787, 8.589], [5.435, 4.437, 5.974], [9.903, 0.354, 8.845], [5.778, 5.684, 11.598], [5.652, 0.36, 5.649], [0.051, 3.935, 6.37], [4.911, 4.389, 12.246], [9.838, 3.474, 7.765], [5.239, 3.228, 9.957], [8.956, 8.503, 7.783], [1.629, 0.333, 10.343], [3.113, 0.68, 10.833], [6.243, 2.308, 9.11], [4.578, 7.365, 8.164], [5.369, 8.294, 5.895], [9.338, 4.465, 5.416], [6.333, 8.537, 12.114], [8.583, 6.984, 5.505], [2.973, 9.179, 6.637], [10.481, 2.326, 10.346], [1.333, 9.26, 6.594], [5.412, 1.902, 7.811], [1.051, 2.391, 12.754], [9.041, 8.372, 6.161], [5.677, 9.701, 13.071], [1.845, 1.586, 6.492], [7.848, 8.398, 12.504], [5.596, 4.886, 7.536], [4.643, 2.972, 11.398], [5.777, 10.094, 9.474], [3.397, 1.702, 6.083], [1.621, 7.863, 11.753], [3.217, 5.222, 8.276], [0.969, 8.95, 8.15], [6.674, 5.241, 5.276], [6.518, 7.751, 21.987], [9.438, 7.974, 16.559], [10.474, 6.012, 22.36], [9.318, 6.081, 18.809], [1.718, 8.348, 13.744], [3.87, 2.63, 18.65], [2.416, 9.508, 22.408], [5.221, 9.5, 22.357], [2.734, 4.253, 20.584], [0.015, 4.264, 20.397], [4.091, 9.597, 18.81], [1.869, 1.106, 17.643], [2.416, 6.003, 22.402], [7.99, 0.754, 20.596], [6.516, 0.752, 21.984], [7.662, 9.505, 22.414], [10.217, 4.275, 18.236], [0.021, 0.755, 20.4], [6.668, 9.532, 18.41], [10.466, 2.516, 22.351], [2.74, 0.753, 20.592], [2.758, 3.864, 14.409], [5.271, 7.745, 20.399], [7.993, 7.758, 20.603], [1.723, 5.143, 15.911], [5.996, 3.415, 16.315], [9.276, 0.756, 16.852], [5.264, 4.25, 20.391], [2.41, 2.508, 22.402], [4.807, 1.355, 14.42], [7.875, 2.291, 16.927], [10.366, 5.712, 16.665], [5.248, 4.256, 18.145], [0.023, 7.769, 20.408], [4.224, 6.034, 18.808], [7.987, 4.259, 20.591], [3.854, 6.002, 20.874], [7.657, 2.505, 22.402], [9.105, 6.008, 20.887], [1.266, 4.257, 21.98], [5.616, 7.721, 18.212], [5.27, 0.747, 20.396], [6.551, 2.45, 18.506], [5.219, 5.996, 22.352], [8.101, 9.51, 16.764], [1.206, 9.265, 17.982], [2.919, 9.651, 17.03], [0.177, 7.534, 18.106], [5.215, 2.503, 22.35], [9.31, 9.422, 18.712], [4.057, 7.842, 16.967], [1.272, 7.758, 21.99], [1.267, 0.757, 21.985], [1.883, 6.569, 17.64], [3.856, 9.504, 20.879], [7.662, 6.001, 22.412], [9.1, 2.508, 20.877], [6.893, 7.867, 16.549], [10.472, 9.516, 22.371], [3.851, 2.504, 20.873], [9.474, 2.426, 18.713], [7.888, 5.71, 14.761], [8.174, 2.244, 14.845], [0.084, 0.532, 18.328], [1.795, 6.696, 14.636], [6.512, 4.252, 21.979], [5.488, 0.668, 18.368], [9.109, 9.508, 20.891], [2.741, 7.756, 20.596], [8.19, 6.227, 16.6], [6.59, 5.822, 17.957], [6.661, 0.638, 16.457], [8.765, 9.052, 13.509], [2.43, 9.537, 15.101], [5.333, 0.813, 15.724], [4.264, 0.618, 16.749], [4.621, 3.674, 14.931], [1.448, 3.257, 13.886], [3.814, 5.004, 16.599], [9.183, 1.228, 12.602], [2.47, 2.491, 17.918], [3.421, 6.437, 17.508], [8.59, 4.13, 16.953], [0.433, 3.94, 14.819], [8.968, 4.067, 14.409], [8.607, 0.971, 14.035], [5.468, 1.769, 12.106], [1.499, 3.692, 17.574], [8.432, 10.018, 14.646]]}, "run_times": ["melt and quench of 2 cells with the learned potential PET-MAD, 64 runs (161 atoms): 4,097 to 6,039 s each on 4 vCPUs (AMD EPYC).", "r²SCAN relaxation, 128 runs (161 atoms): 120 to 942 s each on 16 vCPUs (AMD EPYC, Intel Xeon).", "HSE06 single point, 4 runs (161 atoms): 430 to 622 s each on 16 vCPUs (AMD EPYC)."]}